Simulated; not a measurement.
{"formula": "Fr2RbV3F12", "space_group": "R-3", "property": "phonon spectrum", "method": {"name": "harmonic phonons by finite displacements in r²SCAN+U", "program": "Our DFT code for the forces and phonopy 4.13 for the interpolation, with our own scripts for the force constants and sums", "known_error": "In our tests of r²SCAN, 11 of 136 crystals with a measured structure had an imaginary mode, and in 7 crystals whose lowest mode was at 20i to 73i cm⁻¹, VASP's lay within 9 cm⁻¹ of it."}, "notes": ["The force constants are from frozen waves at 4 distinct wavevectors, on a superlattice that is at least 15 Å across.", "The LO–TO splitting is from Born charges and ε∞ found by perturbation theory in our DFT code with PBEsol+U, on the crystal as relaxed in PBEsol+U, with a U of 2.4 eV on V, so the longitudinal modes and the highest frequency are less sure than the rest.", "The optical frequencies at Γ are without the shift of the longitudinal modes.", "The zone's boundary is listed only where a wave doubles the cell.", "The dispersion's lines are in the reciprocal axes of the conventional cell, and run from Γ up to the wave that doubles the primitive cell. A point with * is interpolated, which is least sure for the lowest branches, and can make a real mode imaginary. At ζ = 0 the longitudinal modes have their shift for that direction.", "A negative frequency is an imaginary one.", "Wavevectors q are in the reciprocal axes of the conventional cell.", "The vibrations are calculated without spin–orbit coupling, which can shift them with such heavy atoms.", "The remaining notes are on the crystal's structure and ground state.", "Nearly all the compounds of Fr from which the hull is built are copies of like elements' compounds, so a missing competing phase is likelier than usual.", "In our tests on five chlorides and bromides, the gap in r²SCAN with a U was up to 1.5 eV too narrow. We have tested no fluoride, whose gap may be several eV too narrow.", "r²SCAN+U can choose the wrong magnetic order, or give one to a crystal that really has none.", "With a U, an order of the d orbitals can distort a crystal far more than it really does."], "caution": "Some of these results are doubtful; see the notes after them.", "values": {"has_imaginary_modes": true, "most_imaginary_frequency_cm-1": -27, "most_imaginary_at": "q = (0, 0, 3/2)", "highest_frequency_cm-1": 661, "optical_frequencies_at_gamma_cm-1": [20, 20, 40, 40, 54, 54, 56, 58, 81, 81, 87, 92, 119, 138, 138, 141, 165, 165, 177, 177, 178, 178, 195, 195, 198, 225, 236, 236, 252, 252, 255, 270, 270, 274, 293, 296, 399, 431, 431, 465, 465, 476, 491, 491, 499, 532, 559, 559, 564, 580, 580], "highest_longitudinal_frequency_at_gamma_cm-1": 661, "frequencies_at_zone_boundary_cm-1": {"q = (0, 0, 3/2)": [-27, -27, 32, 32, 43, 44, 46, 46, 49, 49, 75, 82, 86, 89, 89, 130, 135, 135, 146, 161, 161, 178, 178, 178, 178, 196, 196, 203, 224, 236, 236, 253, 253, 259, 263, 270, 270, 295, 298, 403, 431, 431, 468, 468, 478, 491, 491, 498, 541, 552, 552, 579, 579, 651], "q = (0, 1/2, 1)": [-22, 28, 32, 33, 36, 44, 48, 51, 59, 69, 71, 79, 82, 89, 110, 111, 119, 142, 159, 163, 163, 168, 174, 181, 184, 186, 200, 200, 234, 243, 246, 253, 260, 263, 272, 288, 291, 307, 320, 353, 367, 435, 469, 472, 472, 492, 498, 500, 551, 573, 577, 587, 590, 606], "q = (1/2, 0, 1/2)": [18, 23, 30, 31, 38, 46, 48, 51, 57, 68, 72, 82, 89, 96, 102, 104, 115, 146, 160, 161, 168, 169, 175, 177, 183, 185, 198, 201, 235, 241, 246, 252, 258, 265, 274, 289, 291, 311, 320, 351, 368, 432, 466, 473, 478, 494, 501, 502, 559, 567, 573, 577, 590, 606]}, "dispersion_cm-1": {"(ζ, 0, 0)": {"ζ = 0": [0, 0, 0, 20, 20, 40, 54, 54, 54, 56, 58, 81, 84, 87, 92, 119, 138, 138, 141, 165, 168, 177, 177, 178, 185, 195, 195, 198, 225, 236, 237, 252, 255, 270, 270, 271, 274, 293, 296, 399, 431, 439, 465, 465, 476, 491, 499, 532, 555, 559, 564, 575, 580, 580], "ζ = 3/4*": [-6, 14, 32, 33, 36, 45, 47, 50, 59, 62, 74, 80, 83, 88, 101, 112, 122, 150, 152, 160, 162, 170, 177, 181, 182, 186, 191, 207, 235, 239, 247, 254, 256, 265, 266, 278, 283, 295, 296, 380, 406, 431, 467, 471, 474, 492, 496, 500, 555, 556, 559, 584, 589, 627], "ζ = 1*": [-25, -25, 34, 34, 44, 44, 44, 48, 48, 48, 58, 87, 87, 87, 97, 128, 136, 136, 145, 162, 162, 178, 178, 178, 178, 196, 196, 202, 224, 236, 236, 253, 253, 257, 267, 270, 270, 295, 297, 402, 431, 431, 467, 467, 477, 491, 491, 499, 538, 554, 554, 579, 579, 654], "ζ = 3/2": [-22, 28, 32, 33, 36, 44, 48, 51, 59, 69, 71, 79, 82, 89, 110, 111, 119, 142, 159, 163, 163, 168, 174, 181, 184, 186, 200, 200, 234, 243, 246, 253, 260, 263, 272, 288, 291, 307, 320, 353, 367, 435, 469, 472, 472, 492, 498, 500, 551, 573, 577, 587, 590, 606]}, "(ζ, ζ, 0)": {"ζ = 0": [0, 0, 0, 20, 20, 40, 54, 54, 54, 56, 58, 81, 84, 87, 92, 119, 138, 138, 141, 165, 168, 177, 177, 178, 185, 195, 195, 198, 225, 236, 237, 252, 255, 270, 270, 271, 274, 293, 296, 399, 431, 439, 465, 465, 476, 491, 499, 532, 555, 559, 564, 575, 580, 580], "ζ = 1/3*": [-17, 30, 32, 33, 34, 44, 53, 61, 64, 64, 73, 76, 85, 88, 105, 106, 119, 137, 162, 166, 168, 169, 177, 179, 186, 190, 192, 195, 233, 247, 248, 254, 259, 264, 283, 288, 288, 304, 308, 367, 368, 416, 467, 471, 480, 494, 500, 503, 554, 570, 581, 584, 587, 603], "ζ = 1/2": [-22, 28, 32, 33, 36, 44, 48, 51, 59, 69, 71, 79, 82, 89, 110, 111, 119, 142, 159, 163, 163, 168, 174, 181, 184, 186, 200, 200, 234, 243, 246, 253, 260, 263, 272, 288, 291, 307, 320, 353, 367, 435, 469, 472, 472, 492, 498, 500, 551, 573, 577, 587, 590, 606]}, "(0, 0, ζ)": {"ζ = 0": [0, 0, 0, 20, 20, 40, 40, 54, 54, 56, 59, 81, 81, 91, 115, 119, 138, 138, 141, 165, 165, 177, 177, 178, 178, 195, 195, 200, 225, 236, 236, 252, 252, 256, 270, 270, 274, 293, 296, 401, 431, 431, 465, 465, 476, 491, 491, 499, 532, 559, 559, 580, 580, 661], "ζ = 3/4*": [-23, -23, 33, 33, 40, 42, 42, 48, 49, 49, 56, 85, 85, 88, 103, 126, 137, 137, 143, 163, 163, 177, 177, 178, 178, 196, 196, 202, 225, 236, 236, 252, 252, 256, 270, 270, 270, 295, 296, 402, 431, 431, 466, 466, 477, 491, 491, 499, 536, 555, 555, 579, 579, 657], "ζ = 3/2": [-27, -27, 32, 32, 43, 44, 46, 46, 49, 49, 75, 82, 86, 89, 89, 130, 135, 135, 146, 161, 161, 178, 178, 178, 178, 196, 196, 203, 224, 236, 236, 253, 253, 259, 263, 270, 270, 295, 298, 403, 431, 431, 468, 468, 478, 491, 491, 498, 541, 552, 552, 579, 579, 651]}}, "density_of_states": {"bin_width_cm-1": 40, "percent_of_modes": [7, 13, 9, 4, 15, 4, 11, 6, 1, 2, 3, 5, 6, 3, 7, 2, 0], "percent_imaginary": 1.8}, "mean_frequency_cm-1": null, "zero_point_energy_meV_per_atom": null, "vibrational_entropy_J_per_K_mol_atoms": null, "isochoric_heat_capacity_J_per_K_mol_atoms": null}, "structure": {"cell": {"a": 7.541, "c": 19.19}, "sites": [["Fr", "6c", 0, 0, 0.386], ["Rb", "3a", 0, 0, 0], ["V", "9d", 0.5, 0, 0.5], ["F", "18f", 0.0386, 0.5169, 0.403], ["F", "18f", 0.08, 0.545, 0.8216]], "relaxed_in": "r²SCAN+U (U = 1 eV on V)", "starting_structure": "a guess, made by putting other elements into another crystal's structure, with its cell estimated from like compounds, by learned potentials and a fit to DFT's volumes"}, "ground_state": {"method": "r²SCAN+U", "program": "our DFT code", "energy_above_hull_meV_per_atom": 0, "magnetic_order": "ferromagnetic", "kind_of_order_is_decided_in_this_method": false}, "notes_on_the_results": {"notes": ["There are imaginary modes at 2 of the 4 wavevectors that were calculated. The lowest calculated mode is 27i cm⁻¹ at q = (0, 0, 3/2). It has 52% of its kinetic energy on F and 41% on Fr, and moves the atoms mostly perpendicular to c. F moves furthest. So the crystal would distort at 0 K, unless zero-point motion prevents it. Heat can make such a structure stable, which harmonic phonons can't show.", "The sums over the modes don't count as values, since they need every mode to be real. With every imaginary mode, which is 1.8% of all, taken as a real one of the same size, the sums over the zone give a mean frequency of 250 cm⁻¹, a zero-point energy of 46.5 meV per atom, and at 298 K an entropy of 31.1 and a heat capacity of 21.3 J/(K·mol of atoms). The lowest gap in the spectrum runs from 208 to 224 cm⁻¹.", "The forces are those of its calculated ferromagnetic order at 0 K.", "Its d or f orbitals are ordered, and how its modes split depends on which of their states the search found.", "The remaining notes are on the crystal's structure and ground state.", "The crystal's structure is within 0.1 Å of space group R-3m.", "The crystal's relaxation began in space group R-3m with 18 atoms in the primitive cell, and didn't keep that symmetry.", "The magnetic order is undecided, since the lowest states are too close to rank with confidence."]}, "run_times": {"this_property": ["Our DFT code, r²SCAN+U single point (18 atoms, 4×4×4 k-mesh, spin-polarised): 3.0 min on 4 vCPUs (Intel Xeon).", "Our DFT code, r²SCAN+U single point, 89 runs (spin-polarised): from 53 s (18 atoms, 4×4×4 k-mesh) to 14 min (36 atoms, 32 k-points) on 16 vCPUs, summing to 6.4 h.", "Our DFT code, PBEsol+U single point, 4 runs (18 atoms, spin-polarised): from 18 s (16 k-points, light settings) to 44 s (3×3×3 k-mesh) on 4 vCPUs (Intel Xeon), summing to 1.8 min.", "Our DFT code, PBEsol+U search for the lowest filling of the orbitals, 2 runs (18 atoms, 2×2×2 k-mesh, spin-polarised, light settings): 22 s to 1.9 min each on 4 vCPUs (Intel Xeon).", "Our DFT code, PBEsol+U relaxation, 2 runs (18 atoms, spin-polarised): 20 s (5×5×5 k-mesh, 2 steps) and 40 s (3×3×3 k-mesh, 9 steps) on 16 vCPUs.", "Our DFT code, PBEsol+U single point with band energies, 2 runs (18 atoms, 5×5×5 k-mesh, spin-polarised): 10 s (bands at 42 k-points) and 17 s (bands at 6 k-points) on 16 vCPUs.", "Our DFT code, PBEsol+U DFPT permittivity and Born charges with their ground state (18 atoms, 4×4×4 k-mesh, 4×4×4 k-mesh for the field's response in a reduced basis, spin-polarised): 1.8 min on 16 vCPUs (AMD EPYC).", "phonopy, phonon spectrum and thermal properties from given force constants (18 atoms): 9 s on 4 vCPUs (AMD EPYC).", "phonopy, phonon density of states from given force constants (18 atoms): 5 s on 4 vCPUs (AMD EPYC).", "phonopy, phonon dispersion from given force constants (18 atoms): 1 s on 4 vCPUs (AMD EPYC).", "Together these used 104 vCPU-hours."]}}